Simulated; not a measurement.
{"formula": "KMnF3", "space_group": "I4/mcm", "property": "Bader charges", "method": {"name": "r²SCAN+U (U = 1.7 eV on Mn), with Bader's analysis of the density", "program": "our DFT code", "known_error": "In our tests on over 100 crystals, our DFT code's and VASP's mean charges of an element differed by 0.01 e in the median, and by about 0.3 e at most, in perchlorates, where our DFT code's match a calculation with all the electrons."}, "notes": ["A Bader charge is not an oxidation state: in a salt it's usually smaller, and in an alloy it also counts how the atoms share the space.", "Our own script averages the atoms' charges, and gives any maximum of the density on a bond between two like atoms of a non-metal or metalloid to those atoms.", "The remaining notes are on the crystal's structure and ground state.", "In our tests on five chlorides and bromides, the gap in r²SCAN with a U was up to 1.5 eV too narrow. We have tested no fluoride, whose gap may be several eV too narrow.", "r²SCAN+U can choose the wrong magnetic order, or give one to a crystal that really has none."], "values": {"mean_charges_e": {"K": 0.9, "Mn": 1.64, "F": -0.85}, "mean_basin_volumes_Å3": {"K": 18.7, "Mn": 9.7, "F": 15.0}}, "structure": {"cell": {"a": 5.89, "c": 8.446}, "sites": [["K", "4b", 0, 0.5, 0.25], ["Mn", "4c", 0, 0, 0], ["F", "4a", 0, 0, 0.25], ["F", "8h", 0.2126, 0.7126, 0]], "relaxed_in": "r²SCAN+U (U = 1.7 eV on Mn)", "starting_structure": "a calculated one from the Materials Project"}, "ground_state": {"method": "r²SCAN+U", "program": "our DFT code", "energy_above_hull_meV_per_atom": 0, "magnetic_order": "antiferromagnetic"}, "run_times": {"this_property": ["Our DFT code, r²SCAN+U single point with Bader charges (10 atoms, 7×7×7 k-mesh, spin-polarised): 37 s on 4 vCPUs (AMD EPYC)."]}}